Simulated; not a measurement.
{"formula": "CrTiVTe4", "space_group": "Cm", "property": "electric field gradients and quadrupole couplings", "method": {"name": "r²SCAN", "program": "dft", "known_error": "In our tests on 74 crystals, none a known magnet or with a U, 83 quadrupole couplings lay typically 10% from the measured ones, but small ones can be far off, and in four salts with nearly degenerate d orbitals Fe's Mössbauer splittings were mostly 1.6 to 3 times too large."}, "notes": ["The gradients are for atoms at rest. Vzz is the tensor's principal value of largest size. A coupling is the size of eQVzz/h, for the isotope's tabulated quadrupole moment Q (Stone, IAEA, INDC(NDS)-0833, 2021). A site's number counts its element's sites in the structure's order.", "Spin–orbit coupling is left out, which can move the gradients at and beside Te. In our tests it moved some heavy elements' by next to nothing, and Bi's in Bi₂Se₃ by over half.", "The gradients are those of the magnetic state, whose order, uneven filling of the orbitals or slight distortion can give a site a gradient or an asymmetry that the structure's symmetry forbids. Where it makes a site's atoms differ, the largest is given. An NQR line leaves out the hyperfine field of that order, which would split it.", "The remaining notes are on the crystal's structure and ground state.", "r²SCAN can give a metal moments that are too large, or that the real one lacks, and can choose the wrong order."], "values": {"sites": {"Cr": {"Vzz_1e21_V_per_m2": -0.19, "asymmetry": 0.16, "isotope": "53Cr", "quadrupole_coupling_size_MHz": 0.679, "highest_NQR_line_MHz": 0.341}, "Ti": {"Vzz_1e21_V_per_m2": 2.8, "asymmetry": 0.6, "isotope": "49Ti", "quadrupole_coupling_size_MHz": 16.7, "highest_NQR_line_MHz": 3.45}, "V": {"Vzz_1e21_V_per_m2": -0.89, "asymmetry": 0.53, "Vzz_axis": "along b", "isotope": "51V", "quadrupole_coupling_size_MHz": 1.12, "highest_NQR_line_MHz": 0.233}, "Te1": {"Vzz_1e21_V_per_m2": -5.43, "asymmetry": 0.05}, "Te2": {"Vzz_1e21_V_per_m2": -5.99, "asymmetry": 0.34}, "Te3": {"Vzz_1e21_V_per_m2": -12.5, "asymmetry": 0.09}, "Te4": {"Vzz_1e21_V_per_m2": 11.2, "asymmetry": 0.35}}}, "structure": {"cell": {"a": 14.322, "b": 4.009, "c": 7.003, "beta": 118.08}, "sites": [["Cr", "2a", 0, 0, 0], ["Ti", "2a", 0.4854, 0, 0.4496], ["V", "2a", 0.7372, 0, 0.7216], ["Te", "2a", 0.1091, 0, 0.7552], ["Te", "2a", 0.3698, 0, 0.6913], ["Te", "2a", 0.6218, 0, 0.268], ["Te", "2a", 0.8608, 0, 0.1694]], "relaxed_in": "r²SCAN", "starting_structure": "a calculated one, made by putting other elements into a structure from the Materials Project or the Crystallography Open Database and relaxing it with the learned potential PET-OMat"}, "ground_state": {"method": "r²SCAN", "program": "dft", "energy_above_hull_meV_per_atom": 22, "magnetic_order": "ferromagnetic"}, "notes_on_the_results": {"notes": ["By Löwdin's projections, V's d orbitals hold 3.86 electrons, and dxy + dx²−y² − (dxz + dyz)/2 − dz² is −0.09, with z along the axis of Vzz. These counts move charge from anions to cations, so they compare only between sites with like neighbours, and to about 0.03 electron. A positive imbalance makes Vzz more positive, but uneven p orbitals, which aren't counted, often outweigh it.", "At Cr, Ti, Te1, Te2, Te3 and Te4, a coarser mesh of k-points may change the gradient by up to a quarter, or by 0.04 × 10²¹ V/m² where it is small."]}, "run_times": {"this_property": ["r²SCAN single point with electric field gradients, 2 runs (7 atoms, spin-polarised): 1.9 min (1,080 k-points) and 3.8 min (2,304 k-points) on 16 vCPUs (AMD EPYC).", "r²SCAN single point (7 atoms, 640 k-points, spin-polarised): 80 s on 16 vCPUs (AMD EPYC).", "Together these used 1.9 vCPU-hours."]}}